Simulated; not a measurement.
{"formula": "Sr4SbNTe", "space_group": "Cmcm", "property": "large polarons", "method": {"name": "r²SCAN+rVV10, by Fröhlich's model and Feynman's solution of it, from the band masses, the Born charges and the vibrations at Γ, with the response to a field in r²SCAN", "program": "dft", "known_error": "In our tests on six simple semiconductors and halides, the electrons' coupling lay within 20% of the value that follows from measurements in five (listed by Devreese, arXiv:cond-mat/0004497) and was half of it in CuCl (whose measured phonon we took from memory), and holes, edges of d or f bands and compounds of Pb, Bi or Po weren't tested."}, "notes": ["Spin–orbit coupling is left out. Where an edge is made of the levels of Sb or Te, other than s levels, it can change that carrier's mass severalfold, and the other values change with the mass.", "Masses are in electron masses, at the polar phonons' energy from each band edge, and α is the Fröhlich coupling. The model leaves out short-range forces, which can trap a carrier whatever its α.", "Here k is in the reciprocal vectors of the cell that is given.", "The remaining notes are on the crystal's structure and ground state.", "Without spin–orbit coupling, a narrow gap in r²SCAN+rVV10 of a compound of Sb, Te, Hg or Tl can be too wide as well as too narrow."], "caution": "Some of these results are doubtful; see the notes after them.", "values": {"electron_frohlich_coupling": 1.22, "electron_polaron_binding_meV": 35, "electron_polaron_mass_m_e": 0.39, "hole_frohlich_coupling": 1.5, "hole_polaron_binding_meV": 43, "hole_polaron_mass_m_e": 0.66, "mean_longitudinal_polar_phonon_meV": 28}, "structure": {"cell": {"a": 7.178, "b": 16.815, "c": 7.179}, "sites": [["Sr", "4c", 0, 0.0883, 0.25], ["Sr", "4c", 0, 0.4061, 0.25], ["Sr", "8d", 0.25, 0.25, 0], ["Sb", "4c", 0, 0.89, 0.25], ["N", "4c", 0, 0.253, 0.25], ["Te", "4c", 0, 0.6083, 0.25]], "relaxed_in": "r²SCAN+rVV10", "starting_structure": "a calculated one from the Alexandria database"}, "ground_state": {"method": "r²SCAN+rVV10", "program": "dft", "energy_above_hull_meV_per_atom": 26, "magnetic_order": "none"}, "notes_on_the_results": {"notes": ["ε∞ is 6.90 and ε₀ is 18.9, and 1/ε∞ − 1/ε₀, as a mean over directions, is 0.0921. The longitudinal polar modes that screen most lie between 14 and 48 meV. One mean stands for them only roughly.", "Electrons, at the zone-boundary point k = (0, 1, 0): the conductivity mass is 0.31, and α uses ⟨√m⟩² = 0.33. Summed over the polar modes, α is 1.22, and with a mean phonon of 28 meV the length √(ħ/2mω) is 20.2 Å. The polaron is bound by 34.7 meV, and its mass is 0.39. With the band's anisotropy, the coupling is taken to add to the polaron's mass as α = 1.35 would in a round band. By direction and band, the masses run from about 0.23 to 0.84 or more, so one mass stands for them only roughly.", "Holes, at Γ: the conductivity mass is 0.48, and α uses ⟨√m⟩² = 0.51, over 2 bands. Summed over the polar modes, α is 1.50, and with a mean phonon of 28 meV the length √(ħ/2mω) is 16.4 Å. The polaron is bound by 42.9 meV, and its mass is 0.66. With the band's anisotropy, the coupling is taken to add to the polaron's mass as α = 1.65 would in a round band. The bands' mixing, which is left out, would make the polaron heavier. By direction and band, the masses run from about 0.20 to 1.3 or more, so one mass stands for them only roughly.", "With so narrow a calculated gap, ε∞ and a light band's mass can be far off, and the polarons' values with them."]}, "run_times": {"this_property": ["r²SCAN+rVV10 finite-difference Γ-point phonons with their ground state (14 atoms, 75 k-points): 3.3 min on 16 vCPUs (AMD EPYC).", "r²SCAN DFPT permittivity and Born charges with their ground state (14 atoms, 75 k-points, 6×6×6 k-mesh for the density and further k-points of its own for the field's response): 2.5 min on 16 vCPUs (AMD EPYC).", "r²SCAN+rVV10 single point with band energies, 2 runs (14 atoms, 75 k-points, bands at 56 k-points): 19 to 23 s each on 16 vCPUs.", "Together these used 1.7 vCPU-hours."]}}